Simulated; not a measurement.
{"formula": "Hf7Co3", "space_group": "P6_3mc", "property": "orbital make-up of the electronic states", "method": {"name": "r²SCAN, with Löwdin's projections of the states", "program": "our DFT code", "known_error": "In our tests on 61 crystals, our DFT code and VASP agreed within 0.05 eV on a centre and 1 point on a share nine times in ten, but another choice of orbitals often changes a share by 10 to 60% of itself, and typically moves a centre by 0.1 eV, or by 0.3 for an early metal's d and 0.7 for a metal's p."}, "notes": ["Our DFT code projects the states on free atoms' orbitals, made orthogonal by Löwdin's method, and our own script averages over energy, so counts and shares are approximate.", "A shell's centre is the mean energy of the middle 80% of its filled states, over all its element's atoms, and its marks are the means around their 10% and 90% points. Its count includes its share of the bonds, so a formally empty shell has one too.", "Energies are from the Fermi level, and states are counted down to −12 eV, or −17 for Hf 5d. A shell may have gaps between its marks, so its centre is a mean and needn't be a level. Weight in a distant band can pull a mark far out, and the centre too.", "Densities of states are of both spins, and are converged to about 5%, except beside narrow peaks and in dips. Those at the Fermi level are averaged over about 0.1 eV, so beside a steep edge they take in its tail.", "The rest of the states lies in shells that aren't named, such as most elements' outer s, or in no orbital, as between the atoms. Most metals' empty p shells aren't projected on, so their neighbours' counts and shares take in part of that weight.", "These states are calculated without spin–orbit coupling, which would split Hf 5d.", "The remaining notes are on the crystal's structure and ground state.", "r²SCAN puts the magnetic metals Cr, Fe and Co too low in energy beside many of their compounds, so one that has been made can seem unstable, most of all where that element is among its competing phases."], "structure": {"cell": {"a": 8.759, "c": 5.576}, "sites": [["Hf", "2b", "1/3", "2/3", 0], ["Hf", "6c", 0.131, 0.869, 0.192], ["Hf", "6c", 0.4623, 0.5377, 0.498], ["Co", "6c", 0.19, 0.81, 0.7509]], "relaxed_in": "r²SCAN", "starting_structure": "a calculated one from the Alexandria database"}, "values": {"filled_shells": {"Hf 5d": {"electrons_per_atom": 3.1, "centre_eV": -1.88, "lower_mark_eV": -3.8, "upper_mark_eV": -0.3}, "Co 3d": {"electrons_per_atom": 7.9, "centre_eV": -1.98, "lower_mark_eV": -3.0, "upper_mark_eV": -0.9}}, "states_at_the_fermi_level_per_eV_per_atom": 0.92, "mean_states_per_eV_per_atom_in_ranges_from_the_fermi_level": {"−1.5 to 0 eV": 1.04, "−0.3 to 0 eV": 1.22, "0 to 0.3 eV": 0.69, "0 to 1.5 eV": 0.82}, "shares_at_the_fermi_level_percent": {"Hf 5d": 64, "Co 3d": 19, "the rest": 17}, "states_at_the_fermi_level_per_eV_per_atom_of_its_element": {"Hf 5d": 0.85, "Co 3d": 0.58}}, "ground_state": {"method": "r²SCAN", "program": "our DFT code", "energy_above_hull_meV_per_atom": 69, "magnetic_order": "none"}, "notes_on_the_results": {"notes": ["Within 1.5 eV of the Fermi level the density of states, per eV and atom and averaged over about 0.1 eV, is highest (1.57) at the lower end of that range. Within 1.5 eV of the Fermi level it is lowest (0.38) at −1.10 eV."]}, "run_times": {"this_property": ["Our DFT code, r²SCAN single point with density of states (20 atoms, 175 k-points, 972-point k-mesh for the density of states): 4.3 min on 16 vCPUs (Intel Xeon)."]}}